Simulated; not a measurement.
{"formula": "CsGaAsH", "space_group": "P3m1", "property": "electric field gradients and quadrupole couplings", "method": {"name": "r²SCAN+rVV10", "program": "dft", "known_error": "In our tests on 74 crystals, 83 quadrupole couplings of various elements lay typically 10% from the measured ones, and within 25% four times in five, though small ones can be far off."}, "notes": ["The gradients are for atoms at rest. Vzz is the tensor's principal value of largest size. A coupling is the size of eQVzz/h, for the isotope's tabulated quadrupole moment Q (Stone, IAEA, INDC(NDS)-0833, 2021).", "Our tests had no ²H.", "The remaining notes are on the crystal's structure and ground state.", "The gap in r²SCAN+rVV10 is typically 20 to 30% too narrow, by our tests."], "values": {"sites": {"Cs": {"Vzz_1e21_V_per_m2": -9.43, "asymmetry": 0.0, "isotope": "133Cs", "quadrupole_coupling_size_MHz": 0.782, "highest_NQR_line_MHz": 0.168}, "Ga": {"Vzz_1e21_V_per_m2": -4.12, "asymmetry": 0.0, "isotope": "69Ga", "quadrupole_coupling_size_MHz": 17.0, "highest_NQR_line_MHz": 8.51}, "As": {"Vzz_1e21_V_per_m2": -15.1, "asymmetry": 0.0, "Vzz_axis": "along c", "isotope": "75As", "quadrupole_coupling_size_MHz": 113, "highest_NQR_line_MHz": 56.7}, "H": {"Vzz_1e21_V_per_m2": 0.9, "asymmetry": 0.0, "isotope": "2H", "quadrupole_coupling_size_MHz": 0.062, "highest_NQR_line_MHz": 0.047}}}, "structure": {"cell": {"a": 4.12, "c": 6.543}, "sites": [["Cs", "1a", 0, 0, 0], ["Ga", "1b", "1/3", "2/3", 0.4609], ["As", "1c", "2/3", "1/3", 0.5793], ["H", "1b", "1/3", "2/3", 0.2141]], "relaxed_in": "r²SCAN+rVV10", "starting_structure": "a calculated one from the Alexandria database"}, "ground_state": {"method": "r²SCAN+rVV10", "program": "dft", "energy_above_hull_meV_per_atom": 0, "magnetic_order": "none"}, "notes_on_the_results": {"notes": ["By Löwdin's projections, As's p orbital along the axis of Vzz holds 1.42 electrons, and the two across it 1.15 each on average. These counts move charge from anions to cations, so they compare only between sites with like neighbours, and to about 0.03 electron. In our tests such counts followed large changes of a gradient, but not always those of about 10%."]}, "run_times": {"this_property": ["r²SCAN+rVV10 single point with electric field gradients (4 atoms, 450 k-points): 12 s on 4 vCPUs (Intel Xeon).", "r²SCAN+rVV10 single point (4 atoms, 450 k-points): 15 s on 4 vCPUs (Intel Xeon).", "Together these used 1.8 vCPU-minutes."]}}